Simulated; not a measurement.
{"formula": "CsMn(CN)3", "space_group": "Fm-3m", "property": "dielectric response", "method": {"name": "r²SCAN+U (U = 1.7 eV on Mn) finite displacements for the vibrations and the Born charges, by forces and Berry phases, and HSE06 perturbation theory for the electronic permittivity, at 0 K, in its magnetic order and averaged over that order's domains", "program": "dft", "known_error": "In our tests of this method on magnetic insulators in which HSE06 gave a value, most of them with a U, the electronic permittivity was typically 5% from the measured one (12 crystals, whose mean errors reached 10%), and the static one typically 7% (15, many measured at room temperature, whose mean errors reached 21%)."}, "notes": ["Perturbation theory here doesn't take r²SCAN with spin, so the electronic permittivity is HSE06's, on the same structure.", "HSE06, or a U, can also open a gap in a crystal that is really a metal, and an insulator's response then doesn't apply to it.", "The indices and the reflectance, at normal incidence, hold well below the gap and above the vibrations, and the polarisability is by Clausius and Mossotti's relation. A single permittivity is a mean over directions, and the single index and the reflectance follow from the mean electronic permittivity. The principal indices are listed lowest first, and the birefringence is their spread.", "Tensors have x along a and y in the plane of a and b.", "The listed frequencies are harmonic, at Γ and transverse, with each degenerate set given once. Stability away from Γ wasn't calculated.", "The static permittivity is for a cell that keeps its shape, so it leaves out any part from a piezoelectric strain.", "The remaining notes are on the crystal's structure and ground state.", "Without a U, r²SCAN can turn an insulating salt or complex with moments into a metal.", "r²SCAN can give a metal moments that are too large, or that the real one lacks, and can choose the wrong order."], "caution": "Some of these results are doubtful; see the notes after them.", "values": {"static_permittivity": 9.83, "electronic_permittivity": 4.69, "ionic_permittivity": 5.13, "refractive_index": 2.17, "principal_refractive_indices": [2.075, 2.205, 2.217], "birefringence": 0.142, "reflectance_below_the_gap": 0.136, "electronic_polarisability_Å3_per_formula_unit": 16.9, "static_permittivity_tensor": [[10.5, 0, 0], [0, 10.4, 0], [0, 0, 8.58]], "electronic_permittivity_tensor": [[4.92, 0, 0], [0, 4.86, 0], [0, 0, 4.31]], "born_charges_e": [{"site": "Cs", "mean": 1.35, "tensor": [[1.36, 0, 0], [0, 1.34, 0], [0, 0, 1.35]]}, {"site": "Mn1", "mean": 4.9, "tensor": [[5.49, 0, 0], [0, 5.46, 0], [0, 0, 3.76]]}, {"site": "Mn2", "mean": -5.55, "tensor": [[-5.9, 0, 0], [0, -5.78, 0], [0, 0, -4.98]]}, {"site": "C1", "mean": 1.54, "tensor": [[0.32, 0, 0], [0, 0.34, 0], [0, 0, 3.95]]}, {"site": "C2", "mean": 1.87, "tensor": [[2.61, -2.24, 0], [-2.07, 2.65, 0], [0, 0, 0.36]]}, {"site": "N1", "mean": -1.81, "tensor": [[-0.48, 0, 0], [0, -0.81, 0], [0, 0, -4.14]]}, {"site": "N2", "mean": -2.24, "tensor": [[-3.1, 2.26, 0], [2.18, -3.0, 0], [0, 0, -0.63]]}], "infrared_active_frequencies_cm-1": [60, 61, 61, 239, 252, 256, 260, 261, 335, 356, 358, 504, 507, 528, 535, 542, 613, 618, 622, 2034, 2037, 2057], "permittivity_that_each_adds": [0.98, 0.97, 0.98, 0.0, 0.44, 0.07, 0.2, 0.39, 0.21, 0.14, 0.1, 0.0, 0.0, 0.03, 0.08, 0.08, 0.06, 0.05, 0.06, 0.12, 0.11, 0.08], "other_optical_frequencies_cm-1": [48, 48, 49, 86, 88, 90, 258, 303, 308, 309, 360, 361, 361, 502, 514, 529, 530, 535, 536, 538, 2008, 2069, 2150], "highest_polar_longitudinal_frequency_cm-1": 2111}, "structure": {"cell": {"a": 10.053}, "sites": [["Cs", "8c", 0.25, 0.25, 0.25], ["Mn", "4a", 0, 0, 0], ["Mn", "4b", 0.5, 0.5, 0.5], ["C", "24e", 0.1902, 0, 0], ["N", "24e", 0.3071, 0, 0]], "relaxed_in": "r²SCAN", "starting_structure": "a calculated one from the Materials Project"}, "ground_state": {"method": "r²SCAN", "program": "dft", "energy_above_hull_meV_per_atom": 95, "magnetic_order": "ferromagnetic"}, "notes_on_the_results": {"notes": ["In r²SCAN the gap is under 0.3 eV, so the crystal was relaxed again in r²SCAN+U, with a U of 1.7 eV on Mn. These results are for that crystal, and the structure that is given is the one from which it began. The new cell is 1.2% larger, with the space group Immm, and its gap on the k-mesh is 0.77 eV. Any axes, sites and symmetries in these results are that group's.", "Of the 5.13 that the ions add to the mean permittivity, 0.98 comes from the vibration at 61 cm⁻¹ (kinetic energy 50% Cs, 22% Mn, 16% N and 13% C), 0.98 from that at 60 cm⁻¹ (50% Cs, 21% Mn, 16% N and 13% C) and 0.97 from that at 61 cm⁻¹ (50% Cs, 21% Mn, 16% N and 13% C). The polar vibrations' mean frequency, weighted by what each adds and taken over inverse squares, is 79 cm⁻¹.", "The lowest optical vibration's kinetic energy is 100% Cs, and the highest one's 53% C and 47% N.", "The crystal has no gap in r²SCAN, and a separate run found one of 1.53 eV in HSE06.", "Where the gap without exact exchange is narrow or closed, as it is here, HSE06's electronic permittivity can be far off.", "For comparison, the crystal was relaxed again and calculated wholly in PBEsol, with a U of 3.9 eV on Mn. Against the new cell's, its volume there is 1.9% larger. Its gap on the k-mesh is then 0.95 eV. That gives a mean electronic permittivity of 4.42 and no firm static one, with the lowest vibration at 117i cm⁻¹. That relaxation, and any run in PBEsol with phonons or Berry phases, count in this record's times, but not in its values."]}, "run_times": {"this_property": ["r²SCAN+U single point, 6 runs (16 atoms, spin-polarised): from 8 s (3×3×3 k-mesh, light settings) to 34 s (75 k-points) on 4 vCPUs (Intel Xeon), summing to 1.9 min.", "r²SCAN+U single point (16 atoms, 192 k-points, spin-polarised): 19 s on 16 vCPUs (AMD EPYC).", "r²SCAN+U search for the lowest filling of the orbitals, 3 runs (16 atoms, 2×2×2 k-mesh, spin-polarised, light settings): 14 s to 4.2 min each on 4 vCPUs (Intel Xeon), summing to 8.6 min.", "r²SCAN+U relaxation, 3 runs (16 atoms, spin-polarised): from 24 s (144 k-points, 2 steps) to 47 s (75 k-points, 8 steps) on 16 vCPUs (Intel Xeon), summing to 98 s.", "r²SCAN+U single point with band energies, 2 runs (16 atoms, 144 k-points, spin-polarised): 8 s (bands at 26 k-points) and 23 s (bands at 147 k-points) on 16 vCPUs.", "r²SCAN+U finite-difference Γ-point phonons with their ground state, 2 runs (16 atoms, spin-polarised): 12 min (96 k-points) and 52 min (7×7×7 k-mesh) on 16 vCPUs (Intel Xeon).", "r²SCAN+U single point with Berry-phase polarisation, 30 runs (16 atoms, 6×6×6 k-mesh, spin-polarised): 20 s to 2.9 min each on 16 vCPUs, summing to 32 min.", "HSE06 single point (16 atoms, 3×3×3 k-mesh, spin-polarised): 7.9 min on 16 vCPUs (Intel Xeon).", "HSE06 DFPT permittivity and Born charges with their ground state (16 atoms, 3×3×3 k-mesh, further k-points of its own for the field's response, spin-polarised): 44 min on 32 vCPUs (Intel Xeon).", "PBEsol+U single point, 4 runs (16 atoms, spin-polarised): from 7 s (3×3×3 k-mesh, light settings) to 20 s (48 k-points) on 4 vCPUs (Intel Xeon), summing to 48 s.", "PBEsol+U single point (16 atoms, 6×6×6 k-mesh, spin-polarised): 11 s on 16 vCPUs (Intel Xeon).", "PBEsol+U search for the lowest filling of the orbitals, 2 runs (16 atoms, 2×2×2 k-mesh, spin-polarised, light settings): 10 s to 3.0 min each on 4 vCPUs (Intel Xeon).", "PBEsol+U relaxation, 2 runs (16 atoms, spin-polarised): 10 s (144 k-points, 2 steps) and 13 s (4×4×4 k-mesh, 7 steps) on 16 vCPUs.", "PBEsol+U single point with band energies, 2 runs (16 atoms, 144 k-points, spin-polarised): 6 s (bands at 25 k-points) and 23 s (bands at 99 k-points) on 16 vCPUs.", "PBEsol+U DFPT Γ-point phonons, permittivity and Born charges with their ground state (16 atoms, 108 k-points, 288-point k-mesh for the field's response in a reduced basis, 1,600-point k-mesh for the sum of the electric susceptibility, spin-polarised): 11 min on 16 vCPUs (AMD EPYC).", "Together these used 56 vCPU-hours."]}}